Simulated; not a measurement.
{"material": "amorphous SiO₂/largely crystalline HfO₂ with an oxide layer of 75% Ca and 25% V", "family": "dipole layers between amorphous silica and largely crystalline hafnia", "design": {"dopant": "Ca", "codopant": "V", "share": 25}, "added_cations_1e14_per_cm2": {"Ca": 5.44, "V": 1.81}, "method": "Learned potentials made this structure. NEP89 quenched the two films, and PET-MAD relaxed them, and then, with every mass set to 25 u, melted the middle of the stack at 5000 K, held it at 3200 K for 4.5 ps, cooled it to 1400 K in 9 ps and then to 100 K, and relaxed it. r²SCAN at 500 eV (PAW, Γ point, dipole correction) then relaxed it for up to 12 steps, towards 0.12 eV/Å. Atoms tagged 0 stayed where the potentials put them, and those tagged 2 moved as one body. The undoped stacks' and crystalline oxides' values were calculated beforehand in the DFT code, with the same PAW files. A threshold shift is the vacuum step of a blank, which is the same stack with a layer of HfO₂, less this stack's.", "check_against_measurements": "This method missed its check: for six elements, differences between mean shifts were 0.32 V off, where 0.25 was allowed and predicting no change gives 0.44. That supports a large change's direction, and not its size. The other quantities are unchecked. No measured shift was compared for Ca. No measured shift was compared for V.", "limits": "There is no silicon channel, gate metal or fixed charge, and the layer was put at the interface by hand. The potentials have no explicit long-range electrostatics. PET-MAD's energies favour large dipoles more than r²SCAN's do, so it probably exaggerates differences between layers. The slab's free faces can set its gap. The melt's height is fixed by an assumed volume for each oxide, which the added thickness mostly repeats.", "note": "This is one small glass. Its step scatters from glass to glass by 0.6 to 1.2 V, depending on the layer, so only the mean of many is a prediction. A state's shares are as the DFT code divides it among the atoms, and another division would give other shares.", "zero_of_the_shifts": "The blank only adds HfO₂ to HfO₂, which should shift nothing, yet its vacuum step lies 0.26 ± 0.05 V from that of the stack with no layer, for an unknown cause. So the zero of these shifts is unsure by about that much, and those from the blank were mostly more negative than the measured ones.", "threshold_shift_of_all_cells_V": {"mean": -0.585, "standard_error": 0.078, "cells": 127, "mean_from_the_stack_with_no_layer": -0.326}, "r2SCAN": {"vacuum_step_hafnia_less_silica_eV": -2.037, "slab_gap_eV": 3.002, "highest_filled_state_shares": {"Si": 0.04, "O": 0.95, "Hf": 0.0, "Ca": 0.02, "V": 0.0}, "lowest_empty_state_shares": {"Si": 0.01, "O": 0.27, "Hf": 0.04, "Ca": 0.01, "V": 0.67}, "threshold_shift_V": 0.619, "largest_force_left_eV_per_angstrom": 0.112, "dopants": {"Ca": {"effective_coordination_number": 4.51, "oxygen_bond_angstrom": 2.339, "share_of_its_oxygens_on_Si": 0.48, "share_of_its_oxygens_on_Hf": 0.38}, "V": {"effective_coordination_number": 3.72, "oxygen_bond_angstrom": 1.704, "share_of_its_oxygens_on_Si": 0.12, "share_of_its_oxygens_on_Hf": 0.38}}, "Si_O_Si_bridges": 43, "oxygens_on_one_Si": 10, "O_O_bonds": 0}, "structure_from_the_learned_potentials": {"cell_angstrom": [10.5, 10.5, 29.0], "elements": "Si O O Si Si Si Si O O Si Si O Si O O O O O O Si O O Si O O O O Si O Si O Si O O O O O O Si O O O Si O Si O Si Si O Si O Si Si O O Si O O O O O O O Si O Si O O O O O O O O O Hf Hf Hf O O O Hf O Hf O Hf O Hf Hf Hf O O O Hf O O Hf Hf O O Hf Hf O O O Hf O O Hf O O Hf O O O O O Hf Hf O O Hf O O Hf O O Hf Hf O O O O O O O O O O O Hf O O O O O Ca V Ca O Ca Ca Ca O Ca O O O O V O O O", "tags": "0001100000110101011101100110010111110111010011111000110111100100101010101212122222122221221121121121212111221112112121221122122221112112112111221111111111111111111", "positions_angstrom": [[0.76, 0.581, 5.918], [4.452, 4.374, 8.084], [8.65, 3.185, 6.807], [4.474, 3.092, 13.421], [9.721, 3.442, 10.39], [4.683, 7.5, 6.618], [5.706, 1.906, 6.011], [0.191, 9.733, 6.625], [2.17, 0.05, 5.266], [8.631, 1.666, 6.218], [6.177, 6.898, 10.504], [4.63, 6.799, 10.14], [9.533, 9.768, 7.767], [0.714, 2.831, 10.923], [4.379, 6.017, 6.005], [9.171, 4.233, 11.633], [1.183, 1.844, 6.843], [0.949, 8.104, 16.171], [0.899, 1.752, 13.54], [8.328, 1.193, 16.752], [5.341, 3.475, 5.746], [5.749, 10.07, 9.214], [5.852, 5.629, 13.081], [3.704, 10.429, 7.521], [3.813, 7.754, 7.973], [5.016, 10.416, 11.625], [8.99, 2.038, 9.945], [9.352, 4.511, 7.411], [2.787, 3.875, 6.107], [3.112, 5.253, 12.16], [4.206, 8.718, 5.627], [0.977, 1.609, 11.955], [9.93, 10.046, 9.312], [1.829, 8.927, 13.086], [2.509, 0.976, 11.791], [7.748, 0.015, 10.925], [7.197, 1.58, 5.468], [6.49, 8.333, 11.161], [3.138, 4.476, 9.144], [6.653, 5.82, 11.642], [8.646, 0.603, 7.461], [3.442, 4.438, 10.744], [1.56, 3.396, 7.055], [2.054, 3.38, 8.6], [3.248, 7.266, 9.402], [3.093, 4.009, 13.229], [1.502, 7.917, 11.854], [4.032, 1.174, 11.29], [2.389, 8.204, 10.411], [7.62, 7.162, 7.766], [9.89, 1.242, 5.225], [4.726, 0.668, 8.551], [6.277, 9.871, 10.749], [4.782, 2.381, 12.012], [8.622, 8.436, 7.763], [9.208, 0.514, 10.406], [7.168, 6.72, 9.253], [3.968, 1.463, 9.705], [5.748, 4.106, 13.595], [9.582, 4.357, 9.007], [0.354, 4.46, 6.776], [10.393, 7.961, 11.717], [4.675, 0.869, 5.291], [4.265, 4.461, 6.46], [10.274, 0.484, 11.658], [3.661, 10.243, 5.896], [2.419, 5.932, 8.991], [8.454, 5.859, 7.182], [1.876, 6.269, 12.048], [5.608, 1.663, 7.628], [0.313, 4.971, 16.457], [6.298, 7.531, 6.879], [2.246, 5.112, 19.993], [6.54, 1.541, 23.773], [7.648, 8.699, 19.735], [5.102, 1.54, 22.247], [6.092, 1.673, 18.46], [10.357, 5.035, 22.243], [6.214, 10.289, 21.96], [8.985, 5.034, 23.711], [3.688, 6.795, 21.768], [10.352, 1.539, 22.244], [7.193, 6.455, 18.598], [5.099, 8.541, 22.253], [3.686, 10.293, 21.765], [7.687, 10.288, 23.345], [8.946, 3.28, 21.76], [3.472, 6.838, 19.674], [7.69, 6.787, 23.345], [7.69, 3.284, 23.343], [10.01, 6.641, 14.31], [10.111, 6.922, 18.22], [3.729, 8.545, 23.725], [0.857, 5.225, 18.443], [4.761, 7.112, 18.085], [8.94, 6.79, 21.76], [3.568, 10.25, 19.6], [8.917, 10.329, 19.607], [1.288, 8.54, 23.772], [9.794, 4.931, 19.886], [2.437, 6.79, 23.349], [8.782, 3.034, 19.609], [6.223, 3.288, 21.952], [10.16, 1.534, 20.093], [10.308, 10.182, 18.117], [3.279, 3.256, 19.698], [0.974, 3.287, 21.952], [6.546, 5.036, 23.773], [1.077, 1.317, 18.023], [2.333, 8.528, 19.831], [4.974, 8.724, 14.693], [2.439, 3.287, 23.346], [4.793, 5.129, 16.405], [4.882, 8.536, 20.138], [0.966, 6.789, 21.959], [5.124, 10.316, 18.228], [0.964, 10.29, 21.959], [8.781, 6.954, 19.666], [2.435, 10.291, 23.349], [8.981, 8.539, 23.715], [7.7, 9.097, 13.924], [6.208, 8.545, 18.346], [3.73, 1.54, 23.721], [3.695, 3.286, 21.764], [5.728, 5.081, 18.111], [6.215, 6.79, 21.961], [1.293, 5.037, 23.772], [10.351, 8.54, 22.245], [5.106, 5.037, 22.248], [2.345, 10.122, 17.888], [4.796, 1.569, 20.157], [10.138, 8.581, 20.117], [8.936, 10.29, 21.758], [4.79, 5.082, 19.963], [2.343, 1.432, 19.68], [6.541, 8.539, 23.775], [1.625, 1.715, 16.187], [6.94, 2.024, 16.641], [1.288, 1.543, 23.774], [7.097, 3.672, 18.764], [0.998, 8.54, 18.241], [1.707, 3.383, 18.237], [3.734, 5.038, 23.717], [8.98, 1.534, 23.718], [9.148, 0.864, 15.439], [6.891, 8.223, 16.477], [9.982, 9.458, 13.585], [6.573, 8.236, 14.779], [10.373, 2.756, 15.184], [2.133, 6.004, 14.891], [3.227, 3.494, 16.158], [2.631, 0.37, 14.392], [9.062, 6.266, 12.265], [2.198, 6.683, 17.988], [3.782, 7.079, 15.947], [9.414, 2.218, 17.684], [6.67, 6.523, 14.135], [4.543, 3.105, 18.109], [7.764, 0.032, 17.83], [0.663, 6.486, 15.497], [4.13, 2.097, 14.607], [4.357, 6.16, 12.754], [7.559, 1.437, 19.908]]}, "structure_after_r2SCAN": {"cell_angstrom": [10.5, 10.5, 29.0], "elements": "Si O O Si Si Si Si O O Si Si O Si O O O O O O Si O O Si O O O O Si O Si O Si O O O O O O Si O O O Si O Si O Si Si O Si O Si Si O O Si O O O O O O O Si O Si O O O O O O O O O Hf Hf Hf O O O Hf O Hf O Hf O Hf Hf Hf O O O Hf O O Hf Hf O O Hf Hf O O O Hf O O Hf O O Hf O O O O O Hf Hf O O Hf O O Hf O O Hf Hf O O O O O O O O O O O Hf O O O O O Ca V Ca O Ca Ca Ca O Ca O O O O V O O O", "tags": "0001100000110101011101100110010111110111010011111000110111100100101010101212122222122221221121121121212111221112112121221122122221112112112111221111111111111111111", "positions_angstrom": [[0.76, 0.581, 5.918], [4.452, 4.374, 8.084], [8.65, 3.185, 6.807], [4.554, 3.004, 13.357], [9.721, 3.45, 10.391], [4.683, 7.5, 6.618], [5.706, 1.906, 6.011], [0.191, 9.733, 6.625], [2.17, 0.05, 5.266], [8.631, 1.666, 6.218], [6.173, 6.886, 10.489], [4.619, 6.793, 10.155], [9.533, 9.768, 7.767], [0.715, 2.835, 10.933], [4.379, 6.017, 6.005], [9.176, 4.255, 11.624], [1.183, 1.844, 6.843], [1.082, 7.885, 16.156], [0.933, 1.696, 13.536], [8.534, 0.865, 16.68], [5.341, 3.475, 5.746], [5.75, 10.073, 9.22], [5.939, 5.509, 13.017], [3.704, 10.429, 7.521], [3.813, 7.754, 7.973], [4.993, 10.372, 11.619], [8.982, 2.042, 9.965], [9.352, 4.511, 7.411], [2.787, 3.875, 6.107], [3.175, 5.202, 12.172], [4.206, 8.718, 5.627], [0.986, 1.605, 11.946], [9.924, 10.047, 9.315], [1.912, 8.898, 13.072], [2.515, 0.961, 11.778], [7.746, -0.002, 10.934], [7.197, 1.58, 5.468], [6.489, 8.309, 11.17], [3.144, 4.47, 9.143], [6.663, 5.754, 11.562], [8.646, 0.603, 7.461], [3.476, 4.416, 10.738], [1.56, 3.396, 7.055], [2.054, 3.38, 8.6], [3.246, 7.258, 9.397], [3.175, 3.927, 13.213], [1.547, 7.877, 11.86], [4.03, 1.141, 11.257], [2.38, 8.194, 10.402], [7.62, 7.162, 7.766], [9.89, 1.242, 5.225], [4.726, 0.668, 8.551], [6.275, 9.849, 10.751], [4.829, 2.348, 11.92], [8.622, 8.436, 7.763], [9.199, 0.514, 10.408], [7.16, 6.727, 9.241], [3.93, 1.442, 9.684], [5.849, 3.99, 13.528], [9.582, 4.357, 9.007], [0.354, 4.46, 6.776], [10.437, 7.91, 11.78], [4.675, 0.869, 5.291], [4.265, 4.461, 6.46], [10.28, 0.484, 11.65], [3.661, 10.243, 5.896], [2.42, 5.922, 8.996], [8.454, 5.859, 7.182], [1.967, 6.247, 12.051], [5.608, 1.663, 7.628], [0.65, 4.636, 16.407], [6.298, 7.531, 6.879], [2.488, 4.81, 19.927], [6.771, 1.219, 23.698], [7.884, 8.372, 19.66], [5.333, 1.218, 22.172], [6.314, 1.361, 18.381], [10.588, 4.713, 22.168], [6.445, 9.966, 21.885], [9.216, 4.712, 23.636], [3.919, 6.473, 21.693], [10.583, 1.217, 22.169], [7.413, 6.134, 18.524], [5.33, 8.219, 22.178], [3.917, 9.971, 21.69], [7.918, 9.966, 23.27], [9.177, 2.957, 21.685], [3.706, 6.53, 19.598], [7.921, 6.465, 23.27], [7.922, 2.962, 23.268], [10.113, 6.335, 14.367], [10.325, 6.587, 18.132], [3.96, 8.223, 23.65], [1.098, 4.915, 18.394], [4.989, 6.801, 18.004], [9.171, 6.467, 21.686], [3.796, 9.935, 19.532], [9.134, 10.01, 19.54], [1.519, 8.218, 23.697], [10.019, 4.611, 19.818], [2.668, 6.467, 23.275], [9.0, 2.722, 19.531], [6.454, 2.966, 21.877], [10.383, 1.224, 20.011], [10.52, 9.878, 18.064], [3.51, 2.935, 19.636], [1.205, 2.965, 21.877], [6.777, 4.714, 23.698], [1.297, 0.997, 17.979], [2.571, 8.213, 19.785], [5.159, 8.516, 14.675], [2.67, 2.965, 23.271], [4.957, 4.827, 16.342], [5.125, 8.213, 20.068], [1.197, 6.467, 21.884], [5.352, 10.0, 18.163], [1.195, 9.968, 21.884], [9.004, 6.623, 19.583], [2.666, 9.968, 23.274], [9.212, 8.217, 23.64], [7.845, 8.934, 13.853], [6.434, 8.225, 18.287], [3.961, 1.218, 23.646], [3.926, 2.964, 21.689], [5.942, 4.762, 18.023], [6.446, 6.468, 21.887], [1.524, 4.715, 23.697], [10.582, 8.218, 22.17], [5.337, 4.715, 22.173], [2.564, 9.812, 17.844], [5.031, 1.26, 20.084], [10.37, 8.25, 20.038], [9.168, 9.968, 21.683], [5.03, 4.764, 19.887], [2.577, 1.108, 19.635], [6.772, 8.216, 23.7], [1.797, 1.417, 16.145], [7.143, 1.686, 16.553], [1.519, 1.221, 23.699], [7.326, 3.356, 18.666], [1.21, 8.237, 18.2], [1.914, 3.054, 18.222], [3.965, 4.716, 23.642], [9.211, 1.212, 23.643], [9.362, 0.548, 15.369], [7.131, 7.954, 16.412], [10.049, 9.53, 13.57], [6.757, 8.049, 14.731], [10.5, 2.587, 15.261], [2.271, 5.916, 14.786], [3.358, 3.224, 16.133], [2.736, 0.222, 14.28], [9.062, 6.264, 12.324], [2.416, 6.392, 17.921], [3.998, 6.806, 15.862], [9.615, 1.908, 17.6], [6.847, 6.359, 14.048], [4.76, 2.794, 18.037], [7.99, -0.283, 17.767], [0.82, 6.265, 15.493], [4.239, 1.958, 14.505], [4.439, 6.077, 12.801], [7.784, 1.127, 19.83]]}, "run_times": ["melt and quench of 2 cells with the learned potential PET-MAD, 64 runs (163 atoms): 2,409 to 5,309 s each on 4 vCPUs (AMD EPYC, Intel Xeon).", "r²SCAN relaxation, 127 runs (163 atoms): 123 to 1,104 s each on 16 vCPUs (AMD EPYC, Intel Xeon).", "HSE06 single point, 4 runs (163 atoms): 705 to 958 s each on 16 vCPUs (AMD EPYC, Intel Xeon)."]}